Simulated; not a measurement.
{"formula": "Ra2PuSnO6", "space_group": "Fm-3m", "property": "Mössbauer parameters", "of": {"nucleus": "119Sn"}, "method": {"name": "r²SCAN", "program": "dft", "known_error": "In our tests its isomer shifts missed 27 measured ones by 0.12 mm/s on average, and its splittings were typically a quarter off, and too large for tin(II)."}, "notes": ["The parameters are for atoms at rest. Velocities are for the γ ray of 23.87 keV. They are calculated without the U, on the structure and in the magnetic order that r²SCAN+U gave. The splitting has the sign of eQVzz, for the excited level's tabulated quadrupole moment Q of −132 mb (Stone, IAEA, INDC(NDS)-0833, 2021).", "The hyperfine field rests on the calculated magnetic order, leaves out its orbital and dipolar parts, and isn't given as a value. At Sb in Pd₂MnSb it was 15% too large (Phys. Rev. C 13, OSTI 7362589).", "The isomer shift is against CaSnO₃ or SnO₂, from the density at the nucleus by a straight line that is fitted to the measured shifts of 27 sites. How well it ranks similar crystals hasn't been tested.", "Spin–orbit coupling is left out, which can move the gradients at and beside Pu and Sn. In our tests it moved some heavy elements' by next to nothing, and Bi's in Bi₂Se₃ by over half.", "The gradients are those of the magnetic state, whose order, uneven filling of the orbitals or slight distortion can give a site a gradient or an asymmetry that the structure's symmetry forbids.", "The remaining notes are on the crystal's structure and ground state.", "Nearly all the compounds of Ra from which the hull is built are copies of like elements' compounds, so a missing competing phase is likelier than usual.", "With spin–orbit coupling a gap in r²SCAN+U is usually too narrow, so it needn't be nearer the real one than the gap without.", "r²SCAN+U can choose the wrong magnetic order, or give one to a crystal that really has none."], "caution": "The crystal's structure or ground state is in some doubt; see the notes after the results.", "structure": {"cell": {"a": 8.626}, "sites": [["Ra", "8c", 0.25, 0.25, 0.25], ["Pu", "4a", 0, 0, 0], ["Sn", "4b", 0.5, 0.5, 0.5], ["O", "24e", 0.2583, 0, 0]], "relaxed_in": "r²SCAN+U (U = 1 eV on Pu)", "starting_structure": "a guess, made by putting other elements into another crystal's structure, with its cell estimated from like compounds, by learned potentials and a fit to DFT's volumes"}, "values": {"sites": {"Sn": {"isomer_shift_mm_per_s": 0.18, "quadrupole_splitting_mm_per_s": -0.04, "Vzz_1e21_V_per_m2": 0.47, "asymmetry": 0, "Vzz_axis": "along ⟨111⟩", "contact_hyperfine_field_T": null}}}, "ground_state": {"method": "r²SCAN+U", "program": "dft", "energy_above_hull_meV_per_atom": 0, "magnetic_order": "ferromagnetic"}, "notes_on_the_results": {"notes": ["At Sn the calculation gives a contact hyperfine field of +8.6 T, counted as positive along the crystal's net spin moment.", "By Löwdin's projections, Sn's valence shell holds 0.78 s and 1.50 p electrons, of which the p orbital along the axis of Vzz holds 0.50 electrons, and the two across it 0.50 each on average. These counts move charge from anions to cations, so they compare only between sites with like neighbours, and to about 0.03 electron. In our tests an imbalance of under 0.2 electron followed the gradient poorly. In a few test crystals an s electron was worth about +3.6 mm/s of shift, and a p electron −0.4.", "The structure's symmetry would allow no gradient at Sn, but the ordered orbitals break that symmetry.", "The remaining notes are on the crystal's structure and ground state.", "The ground state's moments on plutonium are the spins alone, without the orbital moments that spin–orbit coupling brings. The real moments on plutonium, and their order, may be quite different, or they may vanish.", "An order of the f orbitals strains the crystal by up to 0.3% and shifts atoms by up to 0.01 Å, which is averaged out in the structure that is given.", "The electrons with a U may settle in several states, and this is the lowest that a search found in this cell."]}, "run_times": {"this_property": ["r²SCAN single point, 3 runs (10 atoms, spin-polarised): from 17 s (4×4×4 k-mesh) to 2.6 min (6×6×6 k-mesh) on 4 vCPUs (Intel Xeon), summing to 4.8 min.", "r²SCAN single point with electric field gradients (10 atoms, 6×6×6 k-mesh, spin-polarised): 99 s on 4 vCPUs (Intel Xeon).", "Together these used 26 vCPU-minutes."]}}